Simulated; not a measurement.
{"formula": "BiMgVO5", "space_group": "P2_1/c", "property": "refractive index and optical absorption", "method": {"name": "r²SCAN by independent particles, moved to HSE06's gap, without excitons, local fields, phonons or spin–orbit coupling", "program": "dft", "known_error": "In our tests on 54 crystals with direct gaps over 1.2 eV, it missed the refractive index measured below the gap by 3% on average, while Abbe numbers were about a quarter too high, and absorption near the edge was often only half the measured."}, "notes": ["If p, d or f levels of Bi form a band edge, spin–orbit coupling mixes them, which can brighten a weak or forbidden transition, though not one that parity forbids, and can shrink the spread between polarisations.", "The onsets share the error of HSE06's gap. In our tests on 35 oxides of early transition metals to which it gave over 4 eV, HSE06's gap was always wider than the measured one, mostly an edge of absorption, by 1.0 eV on average.", "Coordinates of k are in the reciprocal axes of the conventional cell.", "The remaining notes are on the crystal's structure and ground state.", "With spin–orbit coupling a gap in r²SCAN is usually too narrow, so it needn't be nearer the real one than the gap without."], "caution": "Some of these results are doubtful; see the notes after them.", "values": {"refractive_index_at_long_wavelengths": 2.08, "electronic_permittivity": 4.32, "refractive_index_at_589_nm": 2.14, "refractive_index_at_589_nm_by_polarisation": {"nearly perpendicular to the bc plane": 2.09, "at 5° from c": 2.15, "along b": 2.19}, "birefringence_at_long_wavelengths": 0.083, "birefringence_at_589_nm": 0.099, "abbe_number": 22, "onset_of_direct_absorption_at_1_per_μm_eV": 4.44, "onset_above_band_gap_eV": 0.04, "onset_of_direct_absorption_at_10_per_μm_eV": 4.48, "direct_absorption_at_589_nm_per_μm": 0, "efficiency_of_an_ideal_solar_cell_0.5_μm_thick_by_direct_absorption_percent": 0.0}, "structure": {"cell": {"a": 5.31, "b": 11.605, "c": 7.847, "beta": 113.03}, "sites": [["Bi", "4e", 0.0656, 0.0947, 0.1796], ["Mg", "4e", 0.4491, 0.079, 0.8236], ["V", "4e", 0.1897, 0.6492, 0.9732], ["O", "4e", 0.1493, 0.1729, 0.6311], ["O", "4e", 0.2373, 0.0261, 0.9837], ["O", "4e", 0.2569, 0.5731, 0.1741], ["O", "4e", 0.2958, 0.5699, 0.8261], ["O", "4e", 0.3261, 0.7145, 0.5155]], "relaxed_in": "r²SCAN", "starting_structure": "a calculated one from the Materials Project"}, "ground_state": {"method": "r²SCAN", "program": "dft", "energy_above_hull_meV_per_atom": 0, "magnetic_order": "none"}, "notes_on_the_results": {"notes": ["Every transition is moved up by 0.94 eV, which makes the least direct gap 4.44 eV, as in HSE06. The band gap in HSE06 is 4.40 eV, and without phonons nothing is absorbed between the two.", "The transition across r²SCAN's least direct gap, at a point near k = (0.13, 0, −0.37), is weak: its Kane energy 2|p|²/m is 0.45 eV, as a mean over polarisations. The first transition at that point whose mean Kane energy is 1 eV or more lies 1.03 eV higher. But absorption is strong just above that gap, so the transition across the least direct gap doesn't describe the edge.", "Some polarisation reaches 1 per μm at 4.44 eV, and at 4.52 eV all of them do, a spread of 0.08 eV. The first polarisation lies nearly perpendicular to the ab plane and the last at 8° from a, 89° apart.", "Up to 11 eV, the mean ε₂, smoothed, has peaks of 4.6 at 5.6 eV and 7.0 at 7.9 eV.", "Spin–orbit coupling, which is left out, narrows the least direct gap by 0.14 eV, and may move the onsets by as much.", "The remaining notes are on the crystal's structure and ground state.", "Learned potentials relaxed some other structures of this formula and put them higher, and DFT didn't calculate them, so one may still be lower.", "The ground state's band edges weren't searched for again with spin–orbit coupling, so its gap with that may be too wide.", "Without spin–orbit coupling, a wide gap in r²SCAN of an oxide of Bi is typically within about 10% of the measured edge of absorption."]}, "run_times": {"this_property": ["HSE06 single point with band energies (32 atoms, 12 k-points, bands at 5 k-points): 41 s on 16 vCPUs (AMD EPYC).", "r²SCAN single point with independent-particle optics, 2 runs (32 atoms, 40 k-points): 25 s (1 k-point for the optics, 70 empty bands) and 6.3 min (116 empty bands) on 16 vCPUs (AMD EPYC).", "Together these used 2.0 vCPU-hours."]}}